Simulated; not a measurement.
{"formula": "Nb2CSe2", "space_group": "R-3m", "property": "band gap", "method": {"name": "HSE06, without phonons or spin–orbit coupling", "program": "dft", "known_error": "In our tests HSE06 closed several narrow gaps, of up to 0.3 eV, and an optical one of 0.75 eV. A zero can also be false where the real crystal has a lower symmetry."}, "notes": ["The calculation keeps the crystal's symmetry, so it could miss a gap that needs orbitals or charges to order, or atoms to pair."], "caution": "The crystal's structure or ground state is in some doubt; see the notes after the results.", "structure": {"cell": {"a": 3.326, "c": 27.357}, "sites": [["Nb", "6c", 0, 0, 0.3757], ["C", "3a", 0, 0, 0], ["Se", "6c", 0, 0, 0.2257]], "relaxed_in": "r²SCAN+rVV10", "starting_structure": "a calculated one from the Alexandria database"}, "values": {"band_gap_eV": 0.0}, "ground_state": {"method": "r²SCAN+rVV10", "program": "dft", "energy_above_hull_meV_per_atom": 12, "band_gap_eV": 0.0, "magnetic_order": "none"}, "notes_on_the_results": {"notes": ["The remaining notes are on the crystal's structure and ground state.", "The crystal's relaxation moved far from the starting structure.", "The crystal's relaxation began in space group C2/m with 5 atoms in the primitive cell, and ended within 0.03 Å of the higher symmetry of space group R-3m.", "The crystal lies 12 meV per atom above another structure of this formula, one from our own calculations in space group P3m1."]}, "run_times": {"this_property": ["HSE06 single point with band energies (5 atoms, 192 k-points, bands at 9 k-points): 18 s on 16 vCPUs (AMD EPYC).", "HSE06 single point (5 atoms, 192 k-points): 9 s on 16 vCPUs (AMD EPYC).", "Together these used 7.2 vCPU-minutes."]}}